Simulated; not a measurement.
{"formula": "RbPuBr3", "space_group": "Pnma", "property": "Bader charges", "method": {"name": "r²SCAN+U (U = 1 eV on Pu), with Bader's analysis of the density", "program": "our DFT code", "known_error": "In our tests on over 100 crystals, our DFT code's and VASP's mean charges of an element differed by 0.01 e in the median, and by about 0.3 e at most, in perchlorates, where our DFT code's match a calculation with all the electrons."}, "notes": ["A Bader charge is not an oxidation state: in a salt it's usually smaller, and in an alloy it also counts how the atoms share the space.", "Our own script averages the atoms' charges, and gives any maximum of the density on a bond between two like atoms of a non-metal or metalloid to those atoms.", "The values leave out spin–orbit coupling.", "The remaining notes are on the crystal's structure and ground state.", "In our tests, r²SCAN+U put plutonium's dihalides, Pu₂Cl₅ and Pu₂Br₅ 40 to 110 meV per atom below mixtures of the metal and the trihalide. That is doubtful, since a study of the phase diagram of Pu and PuCl₃ found no lower chloride (Los Alamos report LADC-5728).", "The ground state's two gaps alone don't show whether spin–orbit coupling has inverted the bands.", "With spin–orbit coupling a gap in r²SCAN+U is usually too narrow, unless the bands are inverted, so it needn't be nearer the real one than the gap without.", "r²SCAN+U can choose the wrong magnetic order, or give one to a crystal that really has none."], "caution": "The crystal's structure or ground state is in some doubt; see the notes after the results.", "structure": {"cell": {"a": 8.214, "b": 4.67, "c": 18.439}, "sites": [["Rb", "4c", 0.1329, 0.25, 0.198], ["Pu", "4c", 0.2621, 0.25, 0.957], ["Br", "4c", 0.1753, 0.25, 0.7983], ["Br", "4c", 0.3691, 0.25, 0.5517], ["Br", "4c", 0.5112, 0.25, 0.0894]], "relaxed_in": "r²SCAN+U (U = 1 eV on Pu)", "starting_structure": "a calculated one from the Alexandria database"}, "values": {"mean_charges_e": {"Rb": 0.85, "Pu": 1.51, "Br": -0.79}, "mean_basin_volumes_Å3": {"Rb": 29.0, "Pu": 25.6, "Br": 40.5}}, "ground_state": {"method": "r²SCAN+U", "program": "our DFT code", "energy_above_hull_meV_per_atom": 0, "magnetic_order": "ferromagnetic", "kind_of_order_is_decided_in_this_method": false}, "notes_on_the_results": {"notes": ["The remaining notes are on the crystal's structure and ground state.", "The crystal's relaxation moved far from the starting structure.", "The lowest calculated mixture of competing phases rests on the fitted energy of Pu, with which that metal's compounds can be off by 1 eV for each of its atoms. Alloys and other metal-rich compounds of Pu are left out in r²SCAN+U, and one of them might lower the mixture.", "The ground state's moments on plutonium are the spins alone, without the orbital moments that spin–orbit coupling brings. The real moments on plutonium, and their order, may be quite different, or they may vanish.", "The magnetic order is undecided, since the lowest states are too close to rank with confidence.", "The gap depends on the order: in r²SCAN+U and on the same k-points, another state, with opposed spins and no net moment, has a gap that is 0.09 eV wider."]}, "run_times": {"this_property": ["Our DFT code, r²SCAN+U single point with Bader charges (20 atoms, 48 k-points, spin-polarised): 68 s on 16 vCPUs (Intel Xeon)."]}}